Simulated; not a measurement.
{"compound": "Zn(C12H28NP2Te2)2", "formula": "C24H56N2P4Te4Zn", "g_per_mol": 1072.4, "ligands_with_charges_guessed_from_their_bond_lengths": {"C12H28NP2Te2": "CC(C)P(=[Te])(N=P([Te-])(C(C)C)C(C)C)C(C)C, bound by 2 Te"}, "crystal": "The start is a measured structure (at 123 K, Chivers et al., 2005, doi:10.1039/b506174a; COD 7008702). As it's used here, it's in P2_1/c and is made of molecules, with 4 C24H56N2P4Te4Zn in a primitive cell.", "method": "Plane-wave PAW DFT in VASP 6.6.1, at 520 eV, without spin–orbit coupling. rev-vdW-DF2 relaxed the crystal, with its cell and in its starting symmetry unless a mode at Γ proved clearly unstable, and the free molecule. r²SCAN-D4, r²SCAN+rVV10 and, in all but the dearest crystals, PBE0-D4 are single points on those structures. The compound is taken to stay this crystal and to evaporate whole: melting, other crystal forms, the loss of a ligand and decomposition weren't calculated, so a value doesn't show that it can be sublimed. Each molecule is in a cube that keeps it over 9 Å from its images, with a dipole correction. The crystal's k-mesh is 2×1×1 for its energies, in a primitive cell of 13.4×15.7×18.9 Å, and repeats over at least 10.5 Å for its relaxation. PBE0's exact exchange is cut off at 7 Å in both phases. No larger or smaller molecule was tried in the vapour. Its vibrations weren't calculated, so it has no vapour pressure, and the crystal's stability is untested.", "known_errors": ["In a check against measurements, rev-vdW-DF2 met our marks for enthalpies and temperatures, but missed our mark for changes between like compounds. They're mostly halides, carbonyls, cyclopentadienyls and β-diketonates, with no amide or alkoxide. Some vibrations, single points and gases' shapes were redone after its first scores.", "On 69 measured crystals the enthalpy's mean error was 13% in rev-vdW-DF2, 13% in r²SCAN-D4, 19% in r²SCAN+rVV10 and 11% in PBE0-D4, with biases of +8%, +3%, +17% and +3%. Part of that is the measurements', as two of one compound differ by 13% on average, in the 39 that have several. In rev-vdW-DF2 the change between 92 like pairs was off by 14 kJ/mol (81% of its mean size), with the right sign in 40 of the 53 changes of 10 kJ/mol or more.", "On 29, the kelvins at which a measured pressure is reached were off by 8%, 12%, 8% and 12%, in that order of methods, and the pressures by a mean 1.0, 1.6, 1.0 and 1.7 powers of ten. For the 16 metal-organics, hypothetical packings included, log10 of the calculated pressure over the measured one averaged +1.2, +1.9, +0.1 and +2.4, and 9 M(acac)3's entropies of sublimation were 12 to 20% too high, which r²SCAN+rVV10's high enthalpies offset.", "Hypothetical packings were off by 24% in 25 enthalpies and 15% in 6 temperatures, in rev-vdW-DF2. The worst temperature, ZrBr4's, was off by -44%.", "A second DFT program, our DFT code, repeated 44 early crystals' static energies on the same structures. It differed by a mean 1.5% in r²SCAN+rVV10, but was always lower in rev-vdW-DF2: by 4 to 7% for compounds with carbon, and by up to 18% for halides.", "In small crystals, 680 eV (six tested) or finer grids (five) moved the static energies by 0.6% at most. Another 3 Å on the least vacuum and the mesh's least repeat (eleven) moved them by up to 0.3%, or 2% in SbI3. A larger cell for the vibrations moved six crystals' entropies by up to 1.6%, and their lowest optical modes by up to 7%, but in 39 whose first cell had forces of over 0.04 eV/Å it moved the entropy by up to 6%, and in 17 of those a low mode by 10 to 58%. ", "For a random 30 early molecules of over 35 atoms, a longer search of the gas's shapes, from another seed, gained at most 0.6 kJ/mol (0.3% of the static energy). "], "spin": {"net_unpaired_electrons": "0", "about": "No other spin of the crystal's own molecule was calculated."}, "sublimation": [{"change": "Zn(C12H28NP2Te2)2, crystal → Zn(C12H28NP2Te2)2, gas", "static_energy_kJ_per_mol": {"rev-vdW-DF2": 227.2, "r²SCAN-D4": 197.5, "r²SCAN+rVV10": 226.6, "PBE0-D4": 198.2, "range": "29.7 kJ/mol, 14% of their mean size"}, "enthalpy_at_298_K_kJ_per_mol_guessed_as_2RT_less": {"rev-vdW-DF2": 222.2, "r²SCAN-D4": 192.6, "r²SCAN+rVV10": 221.6, "PBE0-D4": 193.2, "range": "29.6 kJ/mol, 14% of their mean size"}}], "parts_of_the_first_static_energy_kJ_per_mol": {"parting_the_rigid_molecules_in_rev-vdW-DF2": 234.5, "their_relaxing_in_the_gas_in_rev-vdW-DF2": -7.3, "the_D4_term_of_r²SCAN-D4": 138.1, "the_D4_term_of_PBE0-D4": 220.8}, "in_rev-vdW-DF2": {"mean_bonds_Å": {"measured": {"Zn–Te": 2.646}, "relaxed_crystal": {"Zn–Te": 2.665}, "gas": {"Zn–Te": 2.66}}, "crystal": {"density_g_per_cm3": 1.921, "short_contacts_between_molecules_Å": {"H···H": 2.16, "C···H": 2.77, "Te···H": 3.04}, "space_group": "P2_1/c", "hall_symbol": "-P 2ybc", "cell_Å_and_degrees": [13.376, 15.698, 18.854, 90.0, 110.476, 90.0], "fractional_sites": "Te 0.4269 0.1353 0.2023; Te 0.5180 0.3599 0.0922; Te 0.2117 0.3395 0.0724; Te 0.3337 0.1197 0.9739; Zn 0.3763 0.2373 0.0836; P 0.5781 0.2146 0.2916; P 0.6771 0.2974 0.1875; P 0.0651 0.2637 0.9762; P 0.1773 0.1865 0.8777; N 0.6663 0.2563 0.2623; N 0.0842 0.2260 0.9031; C 0.4621 0.3637 0.2883; C 0.6125 0.3318 0.4104; C 0.5871 0.0989 0.4082; C 0.6961 0.0656 0.3258; C 0.8130 0.4195 0.1580; C 0.7392 0.4527 0.2615; C 0.8487 0.1933 0.1897; C 0.6630 0.1426 0.1113; C 0.9930 0.4165 0.9020; C 0.9167 0.3732 0.0027; C 0.0939 0.1101 0.0563; C 0.9043 0.1472 0.9732; C 0.1381 0.2993 0.7549; C 0.2846 0.3391 0.8773; C 0.1844 0.0633 0.7709; C 0.0611 0.0353 0.8438; C 0.5246 0.2937 0.3419; C 0.6520 0.1356 0.3630; C 0.7783 0.3829 0.2211; C 0.7361 0.2198 0.1390; C 0.9565 0.3426 0.9401; C 0.0126 0.1815 0.0249; C 0.2270 0.2659 0.8253; C 0.1108 0.1029 0.8080; H 0.4290 0.4078 0.3199; H 0.3960 0.3374 0.2401; H 0.5139 0.4007 0.2653; H 0.5763 0.3787 0.4377; H 0.6727 0.3650 0.3930; H 0.6530 0.2834 0.4532; H 0.6364 0.0530 0.4503; H 0.5170 0.0636 0.3712; H 0.5599 0.1476 0.4393; H 0.7458 0.0214 0.3694; H 0.7446 0.0922 0.2946; H 0.6305 0.0282 0.2860; H 0.8710 0.4714 0.1809; H 0.7444 0.4466 0.1120; H 0.8511 0.3716 0.1332; H 0.8028 0.5003 0.2854; H 0.7164 0.4270 0.3080; H 0.6693 0.4860 0.2219; H 0.8816 0.1478 0.1590; H 0.8474 0.1617 0.2416; H 0.9042 0.2475 0.2069; H 0.6985 0.0976 0.0818; H 0.5840 0.1614 0.0714; H 0.6509 0.1088 0.1588; H 0.9292 0.4645 0.8826; H 0.0127 0.3943 0.8531; H 0.0644 0.4475 0.9421; H 0.9832 0.3980 0.0515; H 0.8774 0.3219 0.0231; H 0.8585 0.4253 0.9816; H 0.0622 0.0640 0.0873; H 0.1704 0.1348 0.0955; H 0.1103 0.0757 0.0107; H 0.8750 0.0987 0.0037; H 0.9105 0.1166 0.9223; H 0.8432 0.1972 0.9543; H 0.1729 0.3462 0.7266; H 0.0751 0.3309 0.7704; H 0.1017 0.2487 0.7134; H 0.3171 0.3831 0.8452; H 0.3514 0.3160 0.9267; H 0.2298 0.3748 0.8985; H 0.1405 0.0132 0.7313; H 0.2543 0.0332 0.8135; H 0.2125 0.1096 0.7383; H 0.0057 0.0638 0.8686; H 0.1236 0.0007 0.8888; H 0.0166 0.9887 0.8004; H 0.4693 0.2565 0.3618; H 0.7193 0.1736 0.4009; H 0.8463 0.3494 0.2634; H 0.7401 0.2553 0.0893; H 0.8925 0.3072 0.8964; H 0.0025 0.2163 0.0730; H 0.2855 0.2303 0.8073; H 0.0456 0.1382 0.7651"}, "gas": {"Zn(C12H28NP2Te2)2": {"search": "The learned potential OrbMol-v2 relaxed 40 shaken starts, with any groups turned, and no other isomer tried. DFT relaxed the shape that it has in the crystal's start, and the potential's lowest. They ended within 0.3 kJ/mol.", "ligand_atoms_at_bonding_distance": "Zn has 4 Te", "dipole_D": 0.01, "structure_Å": "Te 1.001 1.608 -1.868; Te -0.774 1.178 2.256; Te 1.678 -1.723 1.135; Te -1.904 -1.062 -1.523; Zn 0.000 0.000 0.000; P 1.417 3.615 -0.513; P -0.838 3.516 1.506; P 1.186 -3.727 -0.199; P -1.765 -3.404 -0.794; N 0.332 4.085 0.569; N -0.332 -4.085 -0.569; C 3.084 2.308 1.303; C 3.535 4.776 0.912; C 2.765 4.853 -2.662; C 0.278 5.261 -2.464; C -2.021 4.322 3.940; C 0.504 4.369 3.805; C -2.714 5.341 0.497; C -2.650 3.032 -0.559; C 1.069 -5.319 2.096; C 3.336 -5.115 0.994; C 1.798 -2.518 -2.638; C 2.186 -5.022 -2.476; C -3.007 -5.094 1.068; C -2.232 -2.822 1.894; C -4.080 -4.059 -2.271; C -1.851 -4.311 -3.437; C 3.084 3.451 0.285; C 1.585 5.025 -1.702; C -0.807 4.559 3.037; C -2.492 3.841 0.730; C 1.822 -5.172 0.771; C 2.223 -3.679 -1.737; C -2.815 -3.613 0.721; C -2.600 -4.413 -2.106; H 4.083 2.217 1.758; H 2.837 1.346 0.827; H 2.354 2.483 2.108; H 4.494 4.629 1.434; H 2.801 5.135 1.649; H 3.681 5.569 0.164; H 2.808 5.712 -3.350; H 2.647 3.941 -3.270; H 3.732 4.793 -2.141; H 0.367 6.169 -3.081; H -0.571 5.392 -1.779; H 0.055 4.412 -3.129; H -1.942 4.957 4.836; H -2.061 3.273 4.274; H -2.973 4.559 3.444; H 0.546 5.078 4.647; H 1.377 4.546 3.163; H 0.575 3.348 4.210; H -3.672 5.495 -0.024; H -1.916 5.765 -0.131; H -2.749 5.914 1.435; H -3.641 3.228 -1.000; H -2.570 1.951 -0.368; H -1.884 3.302 -1.303; H 1.386 -6.245 2.602; H -0.017 -5.367 1.940; H 1.284 -4.470 2.763; H 3.615 -4.211 1.557; H 3.905 -5.122 0.053; H 3.653 -5.990 1.583; H 2.431 -2.498 -3.540; H 1.905 -1.550 -2.124; H 0.749 -2.617 -2.957; H 2.755 -4.941 -3.417; H 1.153 -5.305 -2.730; H 2.628 -5.841 -1.889; H -3.577 -5.182 2.007; H -2.038 -5.595 1.212; H -3.560 -5.642 0.290; H -2.873 -2.948 2.781; H -2.173 -1.747 1.665; H -1.219 -3.168 2.151; H -4.519 -4.679 -3.069; H -4.201 -3.003 -2.562; H -4.664 -4.230 -1.355; H -0.789 -4.571 -3.324; H -1.913 -3.290 -3.844; H -2.299 -5.003 -4.168; H 3.759 3.180 -0.546; H 1.765 5.890 -1.036; H -0.833 5.590 2.635; H -3.219 3.466 1.472; H 1.569 -6.034 0.124; H 3.247 -3.482 -1.369; H -3.786 -3.164 0.444; H -2.500 -5.446 -1.723"}}}, "run_times": ["r²SCAN single point on a molecule, to choose its spin, in VASP (91 atoms): 189 s on 32 vCPUs (Intel Xeon).", "rev-vdW-DF2 relaxation of a crystal and its cell in VASP (364 atoms): 2,404 s on 32 vCPUs (AMD EPYC).", "single points on a crystal, up to r²SCAN+rVV10, in VASP (364 atoms): 2,672 s on 32 vCPUs (AMD EPYC).", "single points on a crystal, up to PBE0, in VASP (364 atoms): 16,448 s on 32 vCPUs (AMD EPYC).", "rev-vdW-DF2 single point on a molecule in its crystal's shape, in VASP (91 atoms): 321 s on 32 vCPUs (AMD EPYC).", "a search of a molecule's shapes, with the learned potential OrbMol-v2 (91 atoms): 148 s on 8 vCPUs (Intel Xeon).", "rev-vdW-DF2 relaxation of a molecule in VASP, 2 runs (91 atoms): 911 to 1,182 s each on 32 vCPUs (AMD EPYC).", "single points on a molecule, up to r²SCAN+rVV10, in VASP (91 atoms): 1,198 s on 32 vCPUs (AMD EPYC).", "single points on a molecule, up to PBE0, in VASP (91 atoms): 1,308 s on 32 vCPUs (AMD EPYC)."]}